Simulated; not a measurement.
{"series": "Loss of an alkene from OtBu in MCp(OtBu)3, in the gas", "what_changes": "the central atom, M", "about": "These values are gathered from the members' own records, and the series may have further members that aren't given here. A pair of members is compared in the methods that have both. The methods disagree on it if two put it in opposite orders, each by more than any stated margin, and it's otherwise too close to tell if one is within that margin. Signs are counted likewise. A percentage is null where the mean size is within the margin. Agreement between methods doesn't show that they're right.", "quantities": [{"quantity": "the reaction's enthalpy at 298 K, in kJ/mol", "methods_and_checks": ["Single points, in Gaussian bases, on PBE0-D3(BJ) structures, with shared vibrational and spin–orbit terms. CCSD(T) is in a triple-zeta basis, with MP2's correction to quadruple zeta. A member may never have been made. The check that follows covers only the members that are marked as within it. On 16 measured enthalpies of reductive elimination (of H2, CH4, SiH4 or a halogen, mostly from groups 13 and 14), ωB97M-V is off by a mean of 11 kJ/mol (3.7%), and passes the marks that were set beforehand."], "members": [{"member": "TiCp(OtBu)3", "ωB97M-V": 76.4, "PBE0-D3(BJ)": 80.4, "r²SCAN-D4": 76.3, "ωB97M(2)": 80.6}, {"member": "ZrCp(OtBu)3", "ωB97M-V": 75.9, "PBE0-D3(BJ)": 81.0, "r²SCAN-D4": 76.0, "ωB97M(2)": 80.2}, {"member": "HfCp(OtBu)3", "ωB97M-V": 74.4, "PBE0-D3(BJ)": 78.7, "r²SCAN-D4": 74.0, "ωB97M(2)": 79.0}], "agreement": {"margin": 4.0, "all methods": {"on_each_member's_sign": {"agree": 3, "disagree": 0}, "on_each_pair's_order": {"agree": 0, "disagree": 0, "too_close_to_tell": 3}}, "PBE0-D3(BJ) against ωB97M-V": {"on_each_member's_sign": {"agree": 3, "disagree": 0}, "on_each_pair's_order": {"agree": 0, "disagree": 0, "too_close_to_tell": 3}, "mean_difference": 4.47, "mean_absolute_difference_as_percent_of_the_mean_size": 5.9, "mean_absolute_difference_in_changes_between_members_as_percent_of_their_mean_size": null}, "r²SCAN-D4 against ωB97M-V": {"on_each_member's_sign": {"agree": 3, "disagree": 0}, "on_each_pair's_order": {"agree": 0, "disagree": 0, "too_close_to_tell": 3}, "mean_difference": -0.133, "mean_absolute_difference_as_percent_of_the_mean_size": 0.3, "mean_absolute_difference_in_changes_between_members_as_percent_of_their_mean_size": null}, "ωB97M(2) against ωB97M-V": {"on_each_member's_sign": {"agree": 3, "disagree": 0}, "on_each_pair's_order": {"agree": 0, "disagree": 0, "too_close_to_tell": 3}, "mean_difference": 4.37, "mean_absolute_difference_as_percent_of_the_mean_size": 5.8, "mean_absolute_difference_in_changes_between_members_as_percent_of_their_mean_size": null}}}, {"quantity": "the saddle point's enthalpy over the separate reactants at 298 K, in kJ/mol", "methods_and_checks": ["Single points, in Gaussian bases, on PBE0-D3(BJ) structures, with shared vibrational and spin–orbit terms. CCSD(T) is in a triple-zeta basis, with MP2's correction to quadruple zeta. A member may never have been made. The check that follows covers only the members that are marked as within it. A check on 9 measured activation energies (of β-hydride elimination from alkyls of B, Al and Ga, and of the decay of SiH4, Si2H6 and GeH4) missed its marks, as only 5 gave a saddle in PBE0. With ωB97M-V added for such saddles, 9 of the same cases give one, and ωB97M-V is off by a mean of 10 kJ/mol (6.3%), and most on Si2H6, whose saddle lies under its products. Its changes between like molecules are 83% off, and too few are clear for a verdict."], "members": [{"member": "TiCp(OtBu)3", "ωB97M-V": 227.9, "PBE0-D3(BJ)": 225.7, "r²SCAN-D4": 207.5, "ωB97M(2)": 225.4}, {"member": "ZrCp(OtBu)3", "ωB97M-V": 249.6, "PBE0-D3(BJ)": 243.1, "r²SCAN-D4": 224.1, "ωB97M(2)": 249.2}, {"member": "HfCp(OtBu)3", "ωB97M-V": 248.2, "PBE0-D3(BJ)": 242.2, "r²SCAN-D4": 222.8, "ωB97M(2)": 247.5}], "agreement": {"margin": 4.0, "all methods": {"on_each_member's_sign": {"agree": 3, "disagree": 0}, "on_each_pair's_order": {"agree": 2, "disagree": 0, "too_close_to_tell": 1}}, "PBE0-D3(BJ) against ωB97M-V": {"on_each_member's_sign": {"agree": 3, "disagree": 0}, "on_each_pair's_order": {"agree": 2, "disagree": 0, "too_close_to_tell": 1}, "mean_difference": -4.9, "mean_absolute_difference_as_percent_of_the_mean_size": 2.0, "mean_absolute_difference_in_changes_between_members_as_percent_of_their_mean_size": 19.8}, "r²SCAN-D4 against ωB97M-V": {"on_each_member's_sign": {"agree": 3, "disagree": 0}, "on_each_pair's_order": {"agree": 2, "disagree": 0, "too_close_to_tell": 1}, "mean_difference": -23.8, "mean_absolute_difference_as_percent_of_the_mean_size": 9.8, "mean_absolute_difference_in_changes_between_members_as_percent_of_their_mean_size": 23.5}, "ωB97M(2) against ωB97M-V": {"on_each_member's_sign": {"agree": 3, "disagree": 0}, "on_each_pair's_order": {"agree": 2, "disagree": 0, "too_close_to_tell": 1}, "mean_difference": -1.2, "mean_absolute_difference_as_percent_of_the_mean_size": 0.5, "mean_absolute_difference_in_changes_between_members_as_percent_of_their_mean_size": 9.7}}}]}